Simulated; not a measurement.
{"formula": "CoP4", "space_group": "P2_1/c", "property": "relaxed structure and formation energy", "method": {"name": "r²SCAN", "program": "dft", "known_error": "On magnetic metals in our tests, it missed measured formation enthalpies by 0.08 eV per atom and volumes by 2% on average. Its competing phases and elements may have used any of our builds. Put on one zero, their energies agreed within 0.13 meV per atom in nine of ten, but about one magnetic run in fifty ended in another state."}, "notes": ["A learned potential took the relaxation's first steps, and DFT finished it. No distortion of lower symmetry was looked for, except any that an order of spins or orbitals brings, so the crystal may be unstable against one.", "The hull is built from a list of measured and predicted phases of these elements, in the same method. Most of those were relaxed by a learned potential and then loosely by DFT, which in a few left the potential's cell as it was.", "In our tests the cohesive energies of 22 transition metals missed by 0.4 eV per atom on average, and a compound carries its elements' errors in proportion.", "A label such as P1 counts that element's sites, in the structure's order.", "r²SCAN puts the magnetic metals Cr, Fe and Co too low in energy beside many of their compounds, so one that has been made can seem unstable, most of all where that element is among its competing phases. In our tests, the formation energies of CoSb, Co₂P, Zr₂Co, HfCo₂, FeGe, FeSi and Cr₃Si lay about 0.1 to 0.2 eV per atom above measured ones, but those of Pt's alloys with Cr or Fe (CrPt₃, FePt, FePt₃ and Fe₃Pt) lay about as far below."], "caution": "Some of these results are doubtful; see the notes after them.", "structure": {"cell": {"a": 4.701, "b": 4.669, "c": 6.686, "beta": 100.18}, "sites": [["Co", "2a", 0, 0, 0], ["P", "4e", 0.21, 0.1902, 0.7486], ["P", "4e", 0.3755, 0.6571, 0.0797]], "relaxed_in": "r²SCAN", "before_relaxation": {"source": "a calculated one from the Alexandria database", "space_group": "P2_1/c", "cell": {"a": 4.699, "b": 4.664, "c": 6.659, "beta": 100.53}, "sites": [["Co", "2a", 0, 0, 0], ["P", "4e", 0.2093, 0.1877, 0.7485], ["P", "4e", 0.3716, 0.6628, 0.0768]]}}, "values": {"formation_energy_eV_per_atom": -0.307, "energy_above_hull_meV_per_atom": 102, "cohesive_energy_eV_per_atom": 3.96, "band_gap_eV": 0.0, "states_at_fermi_level_per_eV_per_atom": 0.06, "unenhanced_sommerfeld_coefficient_mJ_per_K2_per_mol_of_atoms": 0.13, "density_g_per_cm3": 4.2, "volume_Å3_per_atom": 14.44, "magnetic_order": "antiferromagnetic", "kind_of_order_is_decided_in_this_method": true, "net_moment_μB_per_formula_unit": 0.0, "dimensions_of_bonding": 3, "is_polar": false, "nearest_neighbours_Å": {"P–P": 2.2, "Co–P": 2.27}, "neighbours": {"Co": "6 P (2 at 2.27, 2 at 2.29 and 2 at 2.37 Å) [CoP₆ octahedron, angles 84 to 96°]", "P1": "2 P at 2.20 Å and 2 Co at 2.27 and 2.29 Å", "P2": "3 P (2 at 2.20 and 1 at 2.26 Å) and 1 Co at 2.37 Å"}, "lowest_mixture_of_other_formulas": [{"formula": "CoP3", "space_group": "Im-3", "share_of_atoms": 0.8, "formation_energy_eV_per_atom": -0.511, "structure_is_from": "the Materials Project"}, {"formula": "P", "share_of_atoms": 0.2}], "energy_above_that_mixture_meV_per_atom": 102}, "notes_on_the_results": {"notes": ["The states at the Fermi level are averaged over about 0.1 eV. Its bands overlap so little that this average may be what gives it most of them, so they and the Sommerfeld coefficient are only rough.", "Through its 6 P, Co shares corners with 4 Co (Co–P–Co 127°).", "The formation energy is relative to ferromagnetic fcc Co (lower in r²SCAN than its usual form) and black P (measured enthalpies usually start from red P or else from white P, which lies higher).", "Another structure of this formula, one built by analogy with a form of MnP₄, in space group C2/c, lies 16 meV per atom above the crystal.", "Only some starts reach its moments, and DFT often gives such a metal moments that the real one lacks, so this one's may not be real.", "It has no gap, as the valence and conduction bands overlap, by at least 0.19 eV.", "Its bands, in r²SCAN, touch or overlap only slightly, and that functional can close a real gap."]}, "run_times": {"relaxation_and_ground_state": ["The learned potential PET-OMat, first guess at the structure, which DFT may not use (10 atoms): 12 s on 4 vCPUs (AMD EPYC).", "r²SCAN single point, 6 runs (10 atoms): from 7 s (60 k-points, spin-polarised) to 10 s (256 k-points, light settings) on 4 vCPUs (AMD EPYC), summing to 49 s.", "r²SCAN single point, 15 runs: from 6 s (10 atoms, 224 k-points, spin-polarised, light settings) to 23 s (20 atoms, 336 k-points, spin-polarised) on 16 vCPUs, summing to 2.7 min.", "r²SCAN relaxation, 3 runs: from 8 s (10 atoms, 280 k-points, 6 steps) to 28 s (20 atoms, 140 k-points, spin-polarised, 7 steps) on 16 vCPUs (AMD EPYC), summing to 45 s.", "r²SCAN single point with band energies, 3 runs (20 atoms, 336 k-points, spin-polarised): from 18 s (bands at 8 k-points) to 37 s (bands at 243 k-points) on 16 vCPUs (AMD EPYC), summing to 75 s.", "Together these used 80 vCPU-minutes."]}}